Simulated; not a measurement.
{"formula": "Be2(BO3)(OH)·H2O", "space_group": "P1", "property": "lattice thermal conductivity", "of": {"temperature_K": 300}, "method": {"name": "the phonons' Boltzmann equation with three-phonon, four-phonon and isotope scattering, and wave-like tunnelling between branches, on forces from r²SCAN+rVV10", "program": "The DFT code, phono3py 4.13 and FourPhonon 1.3, with our own scripts for the force constants", "known_error": "In our test of r²SCAN+rVV10 near 300 K on 14 crystals of layers or chains, and none of molecules, it was typically a factor of 1.4 from the measured value, and mostly too high. None of those was a metal or a magnet, or held hydrogen."}, "notes": ["The crystal is taken as perfectly ordered, and any mixing of its elements on one kind of site, as in a solid solution, would usually lower the conductivity, and greatly if their masses differ widely.", "The conductivity is a mean over directions, for the perfect lattice as it is at 0 K, whether or not that survives to this temperature.", "The force constants were fitted to the forces in 296 randomly displaced supercells, with Born charges found by perturbation theory with r²SCAN.", "Across weak bonds the value is the least sure: in three layered crystals, other random supercells moved it by 11 to 24%, and the ratio of the best direction to the worst by up to 37%.", "The strongest bonds set the cubic forces' share, which says little of a loosely held atom.", "The carriers' medians are weighted by the heat that each mode carries, and that of the free path needn't be the product of the other two. These medians follow whichever modes still carry the heat, so more scattering can raise them.", "The carriers' speed along a direction is only its part that way, and the figures that name no direction are of the mean.", "Branches are counted from the lowest at each wavevector.", "The phonons' mesh has 729 wavevectors, and a listed mode's share of the heat is that of all its equivalent wavevectors together. The modes nearest Γ also stand for the longer waves that the mesh misses, so their shares, and those of the lowest frequencies, depend on the mesh. The four-phonon rates are sampled at random, so the lifetime and share of a mode that is scattered mostly that way can be far off.", "Tunnelling between branches is in the conductivity, and is left out of the shares of the heat and of the medians.", "Hydrogen's zero-point motion is large, and its effect on the force constants is left out. In our test, r²SCAN gave LiH 1.5 times its measured conductivity, and NaH 3 times a pressed pellet's.", "An element's sites are numbered in the order in which the structure lists them.", "Wavevectors q are in the reciprocal axes of the conventional cell.", "The remaining notes are on the crystal's structure and ground state.", "The gap in r²SCAN+rVV10 is typically 20 to 30% too narrow, by our tests."], "structure": {"cell": {"a": 4.413, "b": 4.427, "c": 5.241, "alpha": 91.36, "beta": 91.08, "gamma": 119.84}, "sites": [["Be", "1a", 0, 0, 0], ["Be", "1a", 0.3391, 0.678, 0.2064], ["H", "1a", 0.1253, 0.8639, 0.6099], ["H", "1a", 0.2359, 0.4684, 0.583], ["H", "1a", 0.7478, 0.8681, 0.6072], ["B", "1a", 0.6704, 0.3404, 0.0981], ["O", "1a", 0.3456, 0.6987, 0.5123], ["O", "1a", 0.3617, 0.0321, 0.1011], ["O", "1a", 0.6708, 0.6499, 0.101], ["O", "1a", 0.9797, 0.3398, 0.0917], ["O", "1a", 0.9941, 0.9798, 0.6845]], "relaxed_in": "r²SCAN+rVV10", "starting_structure": "a calculated one from the Open Quantum Materials Database"}, "values": {"conductivity_W_per_m_K": 9.6, "conductivity_by_axis_W_per_m_K": {"a": 12, "b": 11, "c": 5.8}, "principal_conductivities_W_per_m_K": [5.7, 11, 12], "isotopically_pure_conductivity_W_per_m_K": 9.7, "conductivity_in_100_nm_grains_W_per_m_K": 7.3, "conductivity_by_axis_within_one_100_nm_grain_W_per_m_K": {"a": 9.6, "b": 8.5, "c": 4.3}, "frequency_below_which_heat_is_carried_in_100_nm_grains_cm-1": {"50%": 149, "90%": 540}, "percent_of_heat_by_the_lowest_three_branches_in_100_nm_grains": 51, "lattice_thermal_diffusivity_mm2_per_s": 4.2, "isochoric_heat_capacity_MJ_per_m3_K": 2.3, "heat_carriers": {"median_free_path_nm": 15, "median_speed_km_per_s": 4.4, "median_lifetime_ps": 3.3, "percent_of_heat_capacity_that_carries_half_the_heat": 2.5}, "heat_carriers_along_the_best_direction": {"median_speed_km_per_s": 3.9, "median_lifetime_ps": 3.0, "percent_of_heat_capacity_that_carries_half_the_heat": 1.6}, "heat_carriers_along_the_worst_direction": {"median_speed_km_per_s": 2.5, "median_lifetime_ps": 7.7, "percent_of_heat_capacity_that_carries_half_the_heat": 0.77}, "frequency_below_which_heat_is_carried_cm-1": {"50%": 120, "90%": 488}, "percent_of_heat_by_frequency_cm-1": {"0 to 100": 42, "100 to 200": 28, "200 to 300": 12, "300 to 400": 5, "400 to 500": 3, "500 to 600": 6, "over 600": 3}, "percent_of_heat_by_branch": {"1": 20, "2": 26, "3": 15, "4": 11, "5": 6, "6": 4, "7 to 33": 18}, "modes_that_carry_the_most_heat": [{"branch": 2, "at": "q = (0, 1/9, 0)", "equivalent_wavevectors": 2, "frequency_cm-1": 65, "speed_km_per_s": 6.1, "lifetime_ps": 34, "percent_of_heat": 3.5}, {"branch": 2, "at": "q = (1/9, −1/9, 0)", "equivalent_wavevectors": 2, "frequency_cm-1": 67, "speed_km_per_s": 6.2, "lifetime_ps": 29, "percent_of_heat": 3.1}, {"branch": 2, "at": "q = (1/9, 0, 0)", "equivalent_wavevectors": 2, "frequency_cm-1": 65, "speed_km_per_s": 6.3, "lifetime_ps": 28, "percent_of_heat": 3.0}, {"branch": 3, "at": "q = (0, 0, 1/9)", "equivalent_wavevectors": 2, "frequency_cm-1": 42, "speed_km_per_s": 5.9, "lifetime_ps": 30, "percent_of_heat": 2.1}, {"branch": 2, "at": "q = (1/9, 0, 1/9)", "equivalent_wavevectors": 2, "frequency_cm-1": 62, "speed_km_per_s": 5.7, "lifetime_ps": 27, "percent_of_heat": 1.9}, {"branch": 2, "at": "q = (0, 1/9, −1/9)", "equivalent_wavevectors": 2, "frequency_cm-1": 63, "speed_km_per_s": 5.6, "lifetime_ps": 21, "percent_of_heat": 1.5}, {"branch": 2, "at": "q = (−1/9, 1/9, 1/9)", "equivalent_wavevectors": 2, "frequency_cm-1": 66, "speed_km_per_s": 5.7, "lifetime_ps": 18, "percent_of_heat": 1.3}, {"branch": 1, "at": "q = (0, 0, 1/9)", "equivalent_wavevectors": 2, "frequency_cm-1": 22, "speed_km_per_s": 4.3, "lifetime_ps": 31, "percent_of_heat": 1.2}], "heat_capacity_weighted_anharmonic_linewidth_percent_of_frequency": 2.0, "cubic_forces_at_classical_thermal_displacements_percent_of_harmonic": 16, "four_phonon_percent_of_heat_carrying_phonons_scattering": 18, "tunnelling_percent_of_conductivity": 5}, "ground_state": {"method": "r²SCAN+rVV10", "program": "dft", "energy_above_hull_meV_per_atom": 0, "magnetic_order": "none"}, "notes_on_the_results": {"notes": ["The direction of the lowest principal value lies 8° from c.", "The conductivity would be 24% higher without four-phonon scattering, and 1% lower in the relaxation-time approximation.", "Our own correction for the longest sound waves, which phono3py's mesh samples poorly, gives 12% of the conductivity.", "The grains' walls are taken to scatter every phonon. The conductivity in grains includes 0.52 W/(m K) of tunnelling, which was calculated again with the walls' scattering added to the modes' widths. The values by axis within one grain include tunnelling.", "Tunnelling isn't calculated again for the mean values without four-phonon scattering and with one isotope of each element, but is held at 0.51 W/(m K).", "By the fitted force constants, the lowest optical mode at Γ is 130 cm⁻¹, with 90% of its kinetic energy on O (25% on O4 and 23% on O1); and the lowest mode of the waves that double the cell, at q = (0, 0, 1/2), is 67 cm⁻¹, with 72% of its kinetic energy on O (24% on O4 and 21% on O3), 15% on Be and 12% on B. A mode can be low because its atoms are heavy, so these shares needn't show which atom is held most loosely.", "A separate calculation of its harmonic spectrum, by frozen waves, found no imaginary mode at its own wavevectors."]}, "run_times": {"this_property": ["Drawing of randomly displaced supercells: 3 s on 4 vCPUs (AMD EPYC).", "r²SCAN+rVV10 single point, 134 runs: from 4 s (44 atoms, 12 k-points) to 9 s (55 atoms, 12 k-points) on 16 vCPUs (AMD EPYC), summing to 14 min.", "r²SCAN+rVV10 single point, 166 runs: from 6 s (33 atoms, 9 k-points) to 13 s (33 atoms, 12 k-points) on 4 vCPUs (AMD EPYC), summing to 26 min.", "r²SCAN DFPT permittivity and Born charges with their ground state (11 atoms, 120 k-points, further k-points of its own for the field's response): 8 s on 16 vCPUs (AMD EPYC).", "phono3py and FourPhonon, phonon Boltzmann transport with three-phonon scattering and randomly sampled four-phonon processes, after a fit of force constants to given forces (11 atoms, 729 three-phonon q-points): 15 min on 16 vCPUs (Intel Xeon).", "Together these used 9.4 vCPU-hours."]}}